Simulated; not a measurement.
{"formula": "La2SiO5", "space_group": "P2_1/c", "property": "electric field gradients and quadrupole couplings", "method": {"name": "r²SCAN", "program": "dft", "known_error": "In our tests on 74 crystals, 83 quadrupole couplings of various elements lay typically 10% from the measured ones, and within 25% four times in five, though small ones can be far off."}, "notes": ["The gradients are for atoms at rest. Vzz is the tensor's principal value of largest size. A coupling is the size of eQVzz/h, for the isotope's tabulated quadrupole moment Q (Stone, IAEA, INDC(NDS)-0833, 2021). A site's number counts its element's sites in the structure's order.", "The remaining notes are on the crystal's structure and ground state.", "The gap in r²SCAN is typically 20 to 30% too narrow, by our tests."], "caution": "Some of these results are doubtful; see the notes after them.", "structure": {"cell": {"a": 9.306, "b": 7.591, "c": 7.023, "beta": 108.85}, "sites": [["La", "4e", 0.0106, 0.125, 0.233], ["La", "4e", 0.3895, 0.1566, 0.0946], ["Si", "4e", 0.299, 0.5756, 0.0421], ["O", "4e", 0.112, 0.1269, 0.9531], ["O", "4e", 0.1207, 0.6314, 0.9945], ["O", "4e", 0.2916, 0.0724, 0.3674], ["O", "4e", 0.3656, 0.0371, 0.7514], ["O", "4e", 0.4087, 0.7414, 0.053]], "relaxed_in": "r²SCAN", "starting_structure": "a calculated one from the Materials Project"}, "values": {"sites": {"La1": {"Vzz_1e21_V_per_m2": -14.3, "asymmetry": 0.8, "Vzz_axis": "at 26° to its shortest bond (to O)", "isotope": "139La", "quadrupole_coupling_size_MHz": 71.3, "highest_NQR_line_MHz": 14.2}, "La2": {"Vzz_1e21_V_per_m2": 15.7, "asymmetry": 0.22, "Vzz_axis": "at 80° to its shortest bond (to O)", "isotope": "139La", "quadrupole_coupling_size_MHz": 78.0, "highest_NQR_line_MHz": 16.6}, "Si": {"Vzz_1e21_V_per_m2": -2.21, "asymmetry": 0.88}, "O1": {"Vzz_1e21_V_per_m2": -0.67, "asymmetry": 0.18, "isotope": "17O", "quadrupole_coupling_size_MHz": 0.413, "highest_NQR_line_MHz": 0.123}, "O2": {"Vzz_1e21_V_per_m2": 3.52, "asymmetry": 0.24, "isotope": "17O", "quadrupole_coupling_size_MHz": 2.18, "highest_NQR_line_MHz": 0.646}, "O3": {"Vzz_1e21_V_per_m2": 3.88, "asymmetry": 0.22, "isotope": "17O", "quadrupole_coupling_size_MHz": 2.4, "highest_NQR_line_MHz": 0.713}, "O4": {"Vzz_1e21_V_per_m2": 3.44, "asymmetry": 0.39, "isotope": "17O", "quadrupole_coupling_size_MHz": 2.13, "highest_NQR_line_MHz": 0.622}, "O5": {"Vzz_1e21_V_per_m2": 3.51, "asymmetry": 0.01, "isotope": "17O", "quadrupole_coupling_size_MHz": 2.18, "highest_NQR_line_MHz": 0.653}}}, "ground_state": {"method": "r²SCAN", "program": "dft", "energy_above_hull_meV_per_atom": 0, "magnetic_order": "none"}, "notes_on_the_results": {"notes": ["Where the asymmetry is near 1, Vzz's sign and axis say little.", "The remaining notes are on the crystal's structure and ground state.", "Learned potentials relaxed some other structures of this formula and put them higher, and DFT didn't calculate them, so one may still be lower."]}, "run_times": {"this_property": ["r²SCAN single point with electric field gradients (32 atoms, 90 k-points): 16 s on 16 vCPUs (AMD EPYC)."]}}